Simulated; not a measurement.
{"formula": "IrF5", "space_group": "C2/c", "property": "magnetic ordering temperature, exchange couplings and magnons", "method": {"name": "r²SCAN+rVV10 fit to collinear orders' energies, with a classical Monte Carlo", "program": "The DFT code and UppASD 6.0.2", "known_error": "On insulators in our tests, it came within a quarter of the measured ordering temperature for 8 of 17, and was mostly too high."}, "notes": ["These values belong to the calculated collinear order, which may well not be the real one, and another order would have others.", "The couplings are from the energies of collinear orders, with the relaxed crystal held. 16 runs were made, in cells of up to 24 atoms. The k-meshes have 72 to 135 points.", "The model leaves out anisotropy, which can hold a collinear order against a small gain.", "The Curie–Weiss temperature is much rougher than an ordering temperature, and can have the wrong sign where couplings compete.", "A coupling's neighbours are the number of such pairs that an atom of its first site has, on average.", "With the same couplings, quantum spins S would have mean-field and Curie–Weiss temperatures (S + 1)/S times as large as these classical ones.", "The values leave out spin–orbit coupling.", "The remaining notes are on the crystal's structure and ground state.", "Without a U, the gap in r²SCAN+rVV10 of a compound with moments on an open d shell can be several times too narrow.", "The magnetic orders were compared without spin–orbit coupling, which is strong on Ir, and can change which is lowest.", "r²SCAN+rVV10 can choose the wrong magnetic order, or give one to a crystal that really has none."], "caution": "Some of these results are doubtful; see the notes after them.", "values": {"neel_temperature_K": null, "mean_field_temperature_K": null, "curie_weiss_temperature_K": -73, "model_keeps_the_order": false, "magnon_bandwidth_meV": null, "mean_spins_with_what_they_induce_μB": {"Ir": 2.0}, "chief_couplings": [{"pair": "Ir–Ir", "distance_Å": 3.58, "neighbours": 2, "spins": "opposed", "J_meV": -8.3}, {"pair": "Ir–Ir", "distance_Å": 4.79, "neighbours": 2, "spins": "parallel", "J_meV": -0.28}, {"pair": "Ir–Ir", "distance_Å": 5.33, "neighbours": 2, "spins": "opposed", "J_meV": -0.9}, {"pair": "Ir–Ir", "distance_Å": 5.33, "neighbours": 2, "spins": "opposed", "J_meV": 0.15}, {"pair": "Ir–Ir", "distance_Å": 5.98, "neighbours": 4, "spins": "opposed", "J_meV": 0.05}, {"pair": "Ir–Ir", "distance_Å": 7.16, "neighbours": 2, "spins": "parallel", "J_meV": -0.21}]}, "structure": {"cell": {"a": 9.515, "b": 4.793, "c": 7.165, "beta": 112.44}, "sites": [["Ir", "4a", 0, 0, 0], ["F", "4e", 0, 0.1725, 0.25], ["F", "8f", 0.0955, 0.3181, 0.9514], ["F", "8f", 0.1923, 0.1423, 0.6393]], "relaxed_in": "r²SCAN+rVV10", "starting_structure": "a calculated one from the Alexandria database"}, "ground_state": {"method": "r²SCAN+rVV10", "program": "dft", "energy_above_hull_meV_per_atom": 36, "magnetic_order": "antiferromagnetic"}, "notes_on_the_results": {"notes": ["They are fitted to E = −Σ J e·e over pairs of unit vectors, so a positive J favours parallel spins. There are 7 couplings, out to 7.2 Å, which take in those of longer bonds. Of the couplings, 1 is too small to tell from none, and taken as none. The fit misses the energies by 0.04 meV per spin, where those energies span 18 meV per spin.", "All of one atom's couplings add up to: Ir +17.0 meV. In such a sum each counts as positive where it favours this order. In the model, parallel spins lie 18 meV per spin above this order, with the structure held.", "Cooled in UppASD, the model ends in a spiral or canted state, 0.19 meV per spin below this order. That gain is 2.2% of the cooled state's energy. In that state the Ir–Ir pairs at 4.79 Å that are parallel in this order have a mean cosine of −0.50, and the Ir–Ir pairs at 5.33 Å that are opposed in this order have a mean cosine of −0.50.", "In a classical Monte Carlo (UppASD) the cooled state orders at 18 K, against 67 K in mean field. Since that state isn't the collinear order that was calculated, neither of its temperatures is given as a value.", "The remaining notes are on the crystal's structure and ground state.", "By the formula's charges, its Ir has four 5d electrons, and in an octahedron spin–orbit coupling usually leaves such an ion with no moment (J = 0). So the real crystal may well have no moments on Ir, and no order of them. In our tests K₂OsBr₆ and Ba₂YIrO₆ kept their moments even with the coupling, though both are really non-magnetic (Warzanowski et al., doi:10.1103/PhysRevB.108.125120, 2023; and Hammerath et al., arXiv:1707.06027, 2017)."]}, "run_times": {"this_property": ["r²SCAN+rVV10 single point, 16 runs (spin-polarised): from 8 s to 33 s (both of those: 24 atoms, 72 k-points) on 16 vCPUs (AMD EPYC), summing to 3.9 min.", "UppASD, classical Heisenberg Monte Carlo temperature scan with the model's ground state (4 spins and 28 couplings per cell, supercells of some thousands of spins): 33 s on 16 vCPUs (AMD EPYC).", "Together these used 70 vCPU-minutes."]}}